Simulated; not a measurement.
{"formula": "IrAs2", "space_group": "P2_1/c", "property": "relaxed structure and ground state", "method": {"name": "HSEsol", "program": "dft", "in_general": "The crystal is relaxed with density functional theory in a plane-wave PAW code, using HSEsol, a hybrid of PBEsol with a quarter of exact exchange at short range, with spin. DFT starts from a learned potential's guess (PET-MAD or PET-OMat) where that lies near the starting structure, and from the starting structure too where the guess goes far. A few collinear magnetic orders are tried wherever a moment survives, and the relaxation keeps the starting symmetry unless such an order lowers it. All this is at 0 K, for perfectly ordered crystals, without zero-point energy, spin–orbit coupling, a Hubbard U or long-range dispersion forces. Here r²SCAN relaxes each crystal first and searches its magnetic orders. HSEsol then relaxes it again on a coarser k-mesh, and its energy is corrected to the usual mesh by the change that r²SCAN shows between the two. In HSE06, where we tested it, that leaves an error of about 2 meV per atom in an insulator, and up to 20 in a metal. Where both functionals give a crystal no moments and a gap of over 0.15 eV, and r²SCAN shows that the coarser mesh displaces its structure, that is corrected in the same way.", "caveats": ["HSEsol keeps HSE06's screening length, which HSE06's authors chose partly by its agreement with 13 solids' measured band gaps, and this crystal may have been among them."]}, "structure": {"cell": {"a": 6.013, "b": 6.035, "c": 6.122, "beta": 113.17}, "sites": [["Ir", "4e", 0.2272, 0.0001, 0.2069], ["As", "4e", 0.1621, 0.1292, 0.8142], ["As", "4e", 0.3449, 0.626, 0.1247]], "relaxed_in": "HSEsol", "starting_structure": "a measured one from the Crystallography Open Database", "before_relaxation": {"space_group": "P2_1/c", "cell": {"a": 6.055, "b": 6.072, "c": 6.159, "beta": 113.2}, "sites": [["Ir", "4e", 0.218, 0, 0.207], ["As", "4e", 0.162, 0.134, 0.818], ["As", "4e", 0.349, 0.625, 0.13]]}}, "values": {"volume_Å3_per_atom": 17.02, "density_g_per_cm3": 11.12, "formation_energy_eV_per_atom": -0.691, "band_gap_eV": 1.46, "least_direct_gap_eV": 1.7, "magnetic_order": "none"}, "measured": ["Measured at an unlisted temperature: a = 6.055 Å, b = 6.072 Å, c = 6.159 Å and β = 113.20° (Acta Chemica Scandinavica, 1971; COD 9009907). The relaxed volume is 1.9% smaller. In the measured cell, the relaxed fractional coordinates put every atom within 0.06 Å of its measured place."], "notes_on_the_results": {"notes": ["Relaxed IrAs₂: space group P2_1/c, 12 atoms in the primitive cell, 17.02 Å³ per atom, 11.12 g/cm³", "Neighbours: Ir has 6 As at 2.41 to 2.49 Å and 1 Ir at 2.90 Å [IrAs₆ octahedron, angles 80 to 106°]. As1 has 3 Ir (2 at 2.41 and 1 at 2.42 Å) and 1 As at 2.43 Å. As2 has 1 As at 2.43 Å and 3 Ir (2 at 2.48 and 1 at 2.49 Å).", "Formation energy: −0.691 eV per atom, from fcc Ir (space group Fm-3m) and black As (space group Cmce; HSEsol puts this form 19 meV per atom lower than grey As).", "Magnetism: no moments. No lower state with moments came from a search in r²SCAN, or from a start with high spins in HSEsol.", "r²SCAN had relaxed the crystal to 17.64 Å³ per atom.", "Band gap (HSEsol): 1.46 eV, indirect, from the zone-boundary point k = (0.5, 0, 0) to Γ. The least direct gap is 1.70 eV, at a point near k = (0.43, 0.49, −0.54). On this structure r²SCAN's gap is 1.00 eV, and its least direct gap is 1.32 eV. Here k is in the reciprocal axes of the conventional cell."]}, "run_times": {"this_calculation": ["r²SCAN single point, 5 runs (12 atoms): from 15 s (40 k-points) to 35 s (192 k-points) on 4 vCPUs, summing to 1.8 min.", "r²SCAN relaxation (12 atoms, 96 k-points, 7 steps): 9 s on 16 vCPUs (AMD EPYC).", "HSEsol single point, 3 runs (12 atoms, 40 k-points): from 61 s to 2.4 min (spin-polarised) on 16 vCPUs (Intel Xeon), summing to 5.7 min.", "HSEsol relaxation (12 atoms, 40 k-points, 6 steps): 5.1 min on 16 vCPUs (Intel Xeon).", "r²SCAN single point with band energies, 2 runs (12 atoms, 5×5×5 k-mesh): 7 s (bands at 57 k-points) and 12 s (bands at 192 k-points) on 16 vCPUs (Intel Xeon).", "r²SCAN single point with band energies, 4 runs (12 atoms, 5×5×5 k-mesh): from 18 s (bands at 8 k-points) to 22 s (bands at 15 k-points) on 4 vCPUs (Intel Xeon), summing to 84 s.", "HSEsol single point with band energies (12 atoms, 80 k-points, bands at 7 k-points): 2.9 min on 16 vCPUs (Intel Xeon).", "Together these used 4.0 vCPU-hours."]}}